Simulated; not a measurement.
{"formula": "Mg3GeN", "space_group": "Pm-3m", "property": "surface energy and work function", "of": {"face": "(1 1 0)", "termination": "half a plane of Mg, with MgGeN at 1.50 Å beneath it as cut"}, "method": {"name": "r²SCAN on a slab", "program": "dft", "known_error": "In our r²SCAN tests on four faces of Fe and Ni, work functions were 0.25 to 1.0 eV too low, and Fe's mean surface energy matched measurement; other magnets' are untested."}, "notes": ["The slab was started in the crystal's magnetic order, and no other was tried at the face.", "The surface stress is rough: in our test on one face of a metal, it went from 0.8 to 1.9 N/m with the mesh and the thickness.", "The cut leaves half of one plane on each side, and a face that ends in a whole plane can have very different values.", "The cut breaks 23.6 Mg–Ge (3.00 Å) and 7.9 Mg–N (2.12 Å) bonds per nm², for the two new faces together.", "The slab is bare and stoichiometric. A learned potential (PET-OMat) chose its cut and starting positions, from which r²SCAN relaxed it. A reconstruction may have been missed, and no other thickness was tried."], "caution": "The crystal's structure or ground state is in some doubt; see the notes after the results.", "structure": {"cell": {"a": 4.238}, "sites": [["Mg", "3c", 0, 0.5, 0.5], ["Ge", "1a", 0, 0, 0], ["N", "1b", 0.5, 0.5, 0.5]], "relaxed_in": "r²SCAN", "starting_structure": "a calculated one from the Open Quantum Materials Database", "slab": {"atoms": 20, "thickness_A": 12.0, "surface_cell": {"a": 4.24, "b": 5.99, "gamma": 90.0}}}, "values": {"surface_energy_J_per_m2": 1.2, "work_function_eV": 3.24, "tensile_surface_stress_averaged_over_directions_N_per_m": 0.0, "outer_atoms_move_out_from_slab_middle_A": {"Mg": -0.44}}, "ground_state": {"method": "r²SCAN", "program": "dft", "energy_above_hull_meV_per_atom": 100, "magnetic_order": "ferromagnetic", "kind_of_order_is_decided_in_this_method": false}, "notes_on_the_results": {"notes": ["The remaining notes are on the crystal's structure and ground state.", "The magnetic order is undecided, since the lowest states are too close to rank with confidence. DFT often gives a metal weak moments that the real one lacks, so this one's may not be real."]}, "run_times": {"this_property": ["The learned potential PET-OMat, first guess at the structure, which DFT may not use (5 atoms): 14 s on 4 vCPUs (AMD EPYC).", "The learned potential PET-OMat, screening and relaxations of candidate slabs, 3 runs (at most 96 atoms): from 28 s (1 face) to 2.5 min (7 faces) on 16 vCPUs (AMD EPYC), summing to 3.8 min.", "r²SCAN relaxation in a fixed cell, 4 runs (spin-polarised, cell with vacuum): from 31 s (15 atoms, 81 k-points, 4 steps) to 6.3 min (50 atoms, 28 k-points, 6 steps) on 16 vCPUs (Intel Xeon), summing to 13 min.", "r²SCAN single point, 5 runs: from 38 s (15 atoms, 169 k-points, spin-polarised, cell with vacuum) to 2.9 min (50 atoms, 60 k-points, cell with vacuum) on 16 vCPUs (Intel Xeon), summing to 7.1 min.", "r²SCAN single point, 2 runs (5 atoms, spin-polarised): 44 s (2,704 k-points) and 1.9 min (2,860 k-points) on 4 vCPUs (Intel Xeon).", "Together these used 6.6 vCPU-hours.", "These runs were for 3 cuts of its faces together."]}}